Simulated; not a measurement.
{"formula": "Er2S3", "space_group": "Pnma", "property": "band gap under pressure", "method": {"name": "r²SCAN, from cells of slightly less and more volume with the shape and atoms relaxed, at 0 K", "program": "our DFT code", "known_error": "In our tests of r²SCAN on nine mostly stiff crystals without moments, the gap's dE/d ln V was on average 1.0 eV from the measured one and its dE/dP 7 meV per GPa, though a soft crystal's error per GPa can be many times that; none of those tests used our PAW files with 4f in the core."}, "notes": ["With 4f held in the core, the band edges are those of the other electrons, and the real crystal may have a 4f level between them.", "The remaining notes are on the crystal's structure and ground state.", "A real form can lie above another if it is made at high pressure or temperature. DFT can also misrank two forms, as r²SCAN puts rutile above anatase, and hcp Co above bcc.", "Er is calculated as trivalent, with its 4f electrons held in the core, so their moment and levels are left out. Its PAW file is pslibrary's, regenerated with an added f projector that was set by agreement with VASP."], "caution": "The crystal's structure or ground state is in some doubt; see the notes after the results.", "structure": {"cell": {"a": 10.512, "b": 3.818, "c": 10.408}, "sites": [["Er", "4c", 0.0105, 0.25, 0.1868], ["Er", "4c", 0.1917, 0.25, 0.5039], ["S", "4c", 0.1187, 0.25, 0.9443], ["S", "4c", 0.2733, 0.25, 0.1944], ["S", "4c", 0.4538, 0.25, 0.8729]], "relaxed_in": "r²SCAN", "starting_structure": "a calculated one from the Materials Project"}, "values": {"gap_slope_with_pressure_meV_per_GPa": -41.7, "gap_slope_with_log_volume_eV": 3.63, "least_direct_gap_slope_with_log_volume_eV": 3.63, "hydrostatic_bulk_modulus_GPa": 87.2}, "ground_state": {"method": "r²SCAN", "program": "our DFT code", "energy_above_hull_meV_per_atom": 21, "band_gap_eV": 0.93, "magnetic_order_without_4f_moments": "none"}, "notes_on_the_results": {"notes": ["With 2% less and more volume (steps of 0.02 in ln V), and the shape and atoms relaxed, the pressure changes by +1.83 and −1.66 GPa, which is a bulk modulus of 87.2 GPa. Each 1% of volume changes a by 0.24%, b by 0.28% and c by 0.48%.", "The r²SCAN gap changes by −72 meV when squeezed and by +73 meV when stretched, so dE/d ln V is 3.63 eV and dE/dP is −41.7 meV per GPa.", "The gap stays direct, so the least direct gap has nearly the same slope.", "The remaining notes are on the crystal's structure and ground state.", "The crystal lies 21 meV per atom above another structure of this formula, one built by analogy with a form of Tm₂S₃, in space group Ia-3.", "At its size, the gap in r²SCAN is typically 20 to 40% too narrow, by our tests, and can be under half the real one."]}, "run_times": {"this_property": ["Our DFT code, r²SCAN relaxation in a fixed cell, 6 runs (20 atoms, 90 k-points): from 13 s (2 steps) to 47 s (4 steps) on 16 vCPUs, summing to 2.2 min.", "Our DFT code, r²SCAN single point with band energies, 3 runs (20 atoms, bands at 24 k-points): from 8 s (24 k-points) to 14 s (72 k-points) on 16 vCPUs, summing to 32 s.", "Together these used 43 vCPU-minutes."]}}